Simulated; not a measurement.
{"formula": "Hf4Ru5Ga", "space_group": "P4/mmm", "property": "orbital make-up of the electronic states", "method": {"name": "r²SCAN, with Löwdin's projections of the states", "program": "our DFT code", "known_error": "In our tests on 61 crystals, our DFT code and VASP agreed within 0.05 eV on a centre and 1 point on a share nine times in ten, but another choice of orbitals often changes a share by 10 to 60% of itself, and typically moves a centre by 0.1 eV, or by 0.3 for an early metal's d and 0.7 for a metal's p."}, "notes": ["Our DFT code projects the states on free atoms' orbitals, made orthogonal by Löwdin's method, and our own script averages over energy, so counts and shares are approximate.", "A shell's centre is the mean energy of the middle 80% of its filled states, over all its element's atoms, and its marks are the means around their 10% and 90% points. Its count includes its share of the bonds, so a formally empty shell has one too.", "Energies are from the Fermi level, and states are counted down to −12 eV, or −17 for Hf 5d, Ga 4s and Ga 4p. A shell may have gaps between its marks, so its centre is a mean and needn't be a level. Weight in a distant band can pull a mark far out, and the centre too.", "Densities of states are of both spins, and are converged to about 5%, except beside narrow peaks and in dips. Those at the Fermi level are averaged over about 0.1 eV, so beside a steep edge they take in its tail.", "The rest of the states lies in shells that aren't named, such as most elements' outer s, or in no orbital, as between the atoms. Most metals' empty p shells aren't projected on, so their neighbours' counts and shares take in part of that weight.", "These states are calculated without spin–orbit coupling, which would split Hf 5d."], "structure": {"cell": {"a": 3.209, "c": 15.734}, "sites": [["Hf", "2g", 0, 0, 0.1038], ["Hf", "2g", 0, 0, 0.3113], ["Ru", "1c", 0.5, 0.5, 0], ["Ru", "2h", 0.5, 0.5, 0.2045], ["Ru", "2h", 0.5, 0.5, 0.409], ["Ga", "1b", 0, 0, 0.5]], "relaxed_in": "r²SCAN", "starting_structure": "a calculated one from the Open Quantum Materials Database"}, "values": {"filled_shells": {"Hf 5d": {"electrons_per_atom": 2.8, "centre_eV": -2.86, "lower_mark_eV": -4.6, "upper_mark_eV": -1.0}, "Ru 4d": {"electrons_per_atom": 7.4, "centre_eV": -2.52, "lower_mark_eV": -4.3, "upper_mark_eV": -1.0}, "Ga 4s": {"electrons_per_atom": 1.0, "centre_eV": -7.28, "lower_mark_eV": -9.0, "upper_mark_eV": -3.4}, "Ga 4p": {"electrons_per_atom": 2.1, "centre_eV": -3.59, "lower_mark_eV": -6.7, "upper_mark_eV": -1.1}}, "states_at_the_fermi_level_per_eV_per_atom": 0.19, "mean_states_per_eV_per_atom_in_ranges_from_the_fermi_level": {"−1.5 to 0 eV": 0.73, "−0.3 to 0 eV": 0.22, "0 to 0.3 eV": 0.19, "0 to 1.5 eV": 0.49}, "shares_at_the_fermi_level_percent": {"Ru 4d": 44, "Hf 5d": 23, "Ga 4p": 7, "the rest": 25}, "states_at_the_fermi_level_per_eV_per_atom_of_its_element": {"Hf 5d": 0.11, "Ru 4d": 0.16, "Ga 4s": 0.006, "Ga 4p": 0.13}}, "ground_state": {"method": "r²SCAN", "program": "our DFT code", "energy_above_hull_meV_per_atom": 7, "magnetic_order": "none"}, "notes_on_the_results": {"notes": ["Within 1.5 eV of the Fermi level the density of states, per eV and atom and averaged over about 0.1 eV, is highest (1.23) at −1.00 eV. Within 1.5 eV of the Fermi level it is lowest (0.16) at +0.40 eV."]}, "run_times": {"this_property": ["Our DFT code, r²SCAN single point with density of states (10 atoms, 363 k-points, 2,000-point k-mesh for the density of states): 21 s on 16 vCPUs (AMD EPYC)."]}}